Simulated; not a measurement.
{"formula": "La2Ru3Ge5", "space_group": "Ibam", "property": "Seebeck coefficient against doping and temperature", "of": {"carriers": "holes"}, "method": {"name": "Boltzmann equation at a constant relaxation time, on r²SCAN's bands with spin–orbit coupling", "program": "The DFT code and BoltzTraP2 26.3.1", "known_error": "In our tests on six undoped semimetals at 300 K, it had the wrong sign in four, and missed the measured coefficients by 9 to 177 μV/K. In later tests with the DFT code on ScAs and WSi₂, whose bands overlap by over 1 eV, it had the right signs, and missed their small coefficients by up to 7 μV/K. Our only test on a doped crystal whose bands overlap by over 0.1 eV in r²SCAN was Cu₃SbSe₄, which is really a semiconductor, and there it missed measured coefficients by up to 340 μV/K."}, "notes": ["BoltzTraP2 interpolated the bands from 707 k-points that symmetry leaves distinct, and misses further points near the edges by about 3 meV.", "Each mass is that of one parabolic band with as many holes and the same conductivity or Seebeck coefficient. Those are of the holes alone, and count the undoped crystal's own among them.", "The values without an axis are for grains of all orientations side by side.", "While one sign of carrier conducts, the coefficient depends on how the relaxation time changes with energy, and not on its length. The second set of values has scattering in proportion to the density of states, which in doped crystals missed measurements by more, nearly always falling short, and sometimes had the wrong sign. Among undoped semimetals it had the measured sign in CoSi, NbP, NbAs, TaAs and ScAs, but on r²SCAN's bands not in Fe₂VAl.", "Doping only moves the Fermi level in the static crystal's bands, which is crude at 10²¹ per cm³. Phonon drag and polarons are left out, and whether the crystal can be so doped or so heated isn't calculated."], "caution": "Some of these results are doubtful; see the notes after them.", "structure": {"cell": {"a": 10.03, "b": 12.557, "c": 5.929}, "sites": [["La", "8j", 0.2308, 0.3643, 0], ["Ru", "4a", 0, 0, 0.25], ["Ru", "8j", 0.0946, 0.6451, 0], ["Ge", "4b", 0.5, 0, 0.25], ["Ge", "8g", 0, 0.2117, 0.25], ["Ge", "8j", 0.1669, 0.0925, 0]], "relaxed_in": "r²SCAN", "starting_structure": "a calculated one from the Materials Project"}, "values": {"net_doping_per_cm3": [1e+18, 1e+19, 1e+20, 1e+21], "seebeck_coefficient_microvolt_per_K": {"300 K": [21, 22, 27, 23], "600 K": [5, 5, 9, 23], "900 K": [1, 1, 3, 13]}, "seebeck_coefficient_with_scattering_by_density_of_states_microvolt_per_K": {"300 K": [-10, -10, -14, -40], "600 K": [-10, -10, -13, -37], "900 K": [-7, -8, -10, -27]}, "seebeck_coefficient_by_axis_microvolt_per_K": {"a": {"300 K": [37, 38, 45, 24], "600 K": [14, 14, 18, 30], "900 K": [12, 12, 14, 23]}, "b": {"300 K": [13, 14, 21, 42], "600 K": [14, 15, 19, 45], "900 K": [12, 13, 15, 38]}, "c": {"300 K": [15, 15, 19, 16], "600 K": [-3, -3, 0, 11], "900 K": [-9, -9, -8, -2]}}, "conductivity_over_relaxation_time_1e18_per_ohm_m_s": {"300 K": [41, 41, 43, 59], "600 K": [48, 48, 49, 54], "900 K": [53, 53, 53, 55]}, "conductivity_over_relaxation_time_by_axis_1e18_per_ohm_m_s": {"a": {"300 K": [35, 36, 38, 60], "600 K": [44, 45, 45, 53], "900 K": [49, 49, 50, 53]}, "b": {"300 K": [20, 20, 20, 29], "600 K": [24, 24, 24, 29], "900 K": [28, 28, 28, 31]}, "c": {"300 K": [67, 67, 69, 88], "600 K": [77, 77, 77, 82], "900 K": [83, 83, 82, 82]}}, "undoped_seebeck_coefficient_microvolt_per_K": {"300 K": 21, "600 K": 5, "900 K": 1}, "undoped_seebeck_coefficient_with_scattering_by_density_of_states_microvolt_per_K": {"300 K": -10, "600 K": -10, "900 K": -7}, "undoped_seebeck_coefficient_by_axis_microvolt_per_K": {"a": {"300 K": 36, "600 K": 14, "900 K": 12}, "b": {"300 K": 13, "600 K": 14, "900 K": 12}, "c": {"300 K": 15, "600 K": -3, "900 K": -9}}, "undoped_conductivity_over_relaxation_time_1e18_per_ohm_m_s": {"300 K": 41, "600 K": 48, "900 K": 53}, "undoped_conductivity_over_relaxation_time_by_axis_1e18_per_ohm_m_s": {"a": {"300 K": 35, "600 K": 44, "900 K": 49}, "b": {"300 K": 20, "600 K": 24, "900 K": 28}, "c": {"300 K": 67, "600 K": 77, "900 K": 83}}, "undoped_carriers_of_each_sign_per_cm3": {"300 K": 2.3e+20, "600 K": 4.5e+20, "900 K": 8e+20}, "fermi_level_below_the_valence_band_top_eV": {"300 K": [0.19, 0.19, 0.2, 0.27], "600 K": [0.18, 0.18, 0.19, 0.25], "900 K": [0.17, 0.17, 0.18, 0.23]}, "conductivity_mass_in_electron_masses": {"300 K": [0.25, 0.26, 0.28, 0.55], "600 K": [0.48, 0.48, 0.5, 0.75], "900 K": [0.81, 0.82, 0.83, 1.0]}, "seebeck_mass_in_electron_masses": {"300 K": [1.2, 1.2, 1.2, 1.2], "600 K": [1.3, 1.3, 1.3, 1.3], "900 K": [1.4, 1.4, 1.4, 1.3]}, "highest_power_factor_over_relaxation_time_1e10_W_per_m_K2_s": {"300 K": 5.1, "600 K": 3.0, "900 K": 0.96}, "doping_at_that_power_factor_per_cm3": {"300 K": 4e+20, "600 K": 1e+21, "900 K": 1e+21}, "seebeck_coefficient_at_that_power_factor_microvolt_per_K": {"300 K": 32, "600 K": 23, "900 K": 13}, "overlap_of_these_bands_eV": 0.38}, "ground_state": {"method": "r²SCAN", "program": "dft", "energy_above_hull_meV_per_atom": 14, "magnetic_order": "none"}, "notes_on_the_results": {"notes": ["The undoped crystal's own electrons and holes change the coefficient by 10 μV/K or more up to 10²¹ per cm³ at 300 K, up to 10²¹ at 600 K and up to 10²¹ at 900 K, and the second set's often at heavier doping and lower temperature too. Those values hang on the overlap, and on giving electrons and holes the same relaxation time. HSE06 gives these bands no gap.", "The bands have an overlap of 0.38 eV, against an overlap of 0.41 eV without spin–orbit coupling. A narrow gap or an overlap can change much with the method, and these results with it. r²SCAN puts empty f bands too low and filled ones too high, so these results would be unreliable if the narrow f bands of La lay near a band edge, which this calculation doesn't tell.", "Within 0.3 eV of their top, the valence bands have maxima at a point near k = (0, 1, 0.33) (2 valleys), at a point near k = (0.31, 0, 0.56) (4 valleys, 0.14 eV lower), at a point near k = (0.67, 0, 0.33) (4 valleys, 0.18 eV lower) and at the zone-boundary point k = (0, 1, 0) (one valley, 0.23 eV lower). Here k is in the reciprocal axes of the conventional cell. Valleys with a barrier of under 15 meV between them count as one.", "If the real crystal has a gap, even HSE06 may leave it too narrow or closed, since the structure was relaxed without one, which can move the bonds that set it.", "The undoped values hang on the overlap, and the coefficient above all on the assumption that electrons and holes have the same relaxation time. At 300, 600 and 900 K the two sets disagree even in its sign, so the bands alone don't settle it.", "The highest power factor is sought among the dopings of 10¹⁷ to 10²¹ per cm³ that give the coefficient the carriers' own sign, and leave the Fermi level within 0.5 eV of the overlap. At 600 and 900 K it is still rising at one of those limits. At 300, 600 and 900 K its coefficient is under 100 μV/K in size, so the carriers' own conduction of heat would leave a poor thermoelectric.", "The remaining notes are on the crystal's structure and ground state.", "Learned potentials relaxed some other structures of this formula and put them higher, and DFT didn't calculate them, so one may still be lower."]}, "run_times": {"this_property": ["r²SCAN+SOC single point with band energies, 7 runs (20 atoms, 144 k-points): from 82 s (bands at 30 k-points) to 7.9 min (bands at 131 k-points) on 16 vCPUs, summing to 24 min.", "BoltzTraP2, band interpolation and Boltzmann transport (20 atoms, 19 bands, 707 irreducible k-points): 28 s on 4 vCPUs (AMD EPYC).", "BoltzTraP2, band interpolation and search for valleys (20 atoms, 19 bands, 707 irreducible k-points): 19 s on 4 vCPUs (AMD EPYC).", "Together these used 6.5 vCPU-hours."]}}